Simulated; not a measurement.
{"formula": "Na3In(PO4)2", "space_group": "C2/m", "property": "relaxed structure and formation energy", "method": {"name": "r²SCAN", "program": "dft", "known_error": "On oxides and halides in our tests, it missed measured formation enthalpies by 0.07 eV per atom and volumes by 1% on average. Its competing phases and elements may have used any of our builds. Put on one zero, their energies agreed within 0.13 meV per atom in nine of ten, but about one magnetic run in fifty ended in another state."}, "notes": ["The hull is built from a list of measured and predicted phases of these elements, in the same method. Most of those were relaxed by a learned potential and then loosely by DFT, which in a few left the potential's cell as it was.", "A label such as Na1 counts that element's sites, in the structure's order.", "The formation energy is relative to bcc Na, tetragonal In, black P (measured enthalpies usually start from red P or else from white P, which lies higher) and O₂ molecules.", "The gap in r²SCAN is typically 20 to 30% too narrow, by our tests."], "caution": "Some of these results are doubtful; see the notes after them.", "values": {"formation_energy_eV_per_atom": -2.376, "energy_above_hull_meV_per_atom": 0, "cohesive_energy_eV_per_atom": 4.89, "band_gap_eV": 4.24, "gap_is_direct": false, "least_direct_gap_eV": 4.53, "density_g_per_cm3": 3.74, "volume_Å3_per_atom": 11.84, "magnetic_order": "none", "dimensions_of_bonding": 3, "is_polar": false, "nearest_neighbours_Å": {"P–O": 1.51, "In–O": 2.14, "Na–O": 2.26}, "neighbours": {"Na1": "6 O (2 at 2.26 and 4 at 2.48 Å) [NaO₆ octahedron, angles 73 to 107°]", "Na2": "8 O (4 at 2.27 to 2.43 and 4 at 2.76 to 2.90 Å) [2 more O at 3.26 Å]", "In": "6 O (2 at 2.14 and 4 at 2.18 Å) [InO₆ octahedron, angles 85 to 95°]", "P": "4 O (1 at 1.51, 1 at 1.54 and 2 at 1.56 Å)", "O1": "1 P at 1.54 Å, 1 In at 2.14 Å and 1 Na at 2.37 Å", "O2": "1 P at 1.51 Å and 4 Na (1 at 2.26, 1 at 2.27 and 2 at 2.90 Å)", "O3": "1 P at 1.56 Å, 1 In at 2.18 Å and 3 Na (1 at 2.43, 1 at 2.48 and 1 at 2.76 Å)"}, "shortest_distances_of_other_pairs_Å": {"Na–P": 2.99, "Na–Na": 3.08, "Na–In": 3.34}, "lowest_mixture_of_other_formulas": [{"formula": "Na3In2(PO4)3", "space_group": "C2/c", "share_of_atoms": 0.714, "formation_energy_eV_per_atom": -2.359, "structure_is_from": "the Materials Project"}, {"formula": "Na3PO4", "space_group": "P-42_1c", "share_of_atoms": 0.286, "formation_energy_eV_per_atom": -2.371, "structure_is_from": "the Materials Project"}], "energy_above_that_mixture_meV_per_atom": -14}, "measured": ["Measured on Na3InP2O8 (P21/m): volume 11.85 Å³/atom (diffraction)."], "structure": {"cell": {"a": 8.635, "b": 5.466, "c": 7.023, "beta": 90.14}, "sites": [["Na", "2a", 0, 0, 0], ["Na", "4i", 0.3104, 0, 0.7854], ["In", "2c", 0, 0, 0.5], ["P", "4i", 0.3469, 0, 0.2775], ["O", "4i", 0.2454, 0, 0.4571], ["O", "4i", 0.2493, 0, 0.099], ["O", "8j", 0.0452, 0.2701, 0.7213]], "relaxed_in": "r²SCAN", "before_relaxation": {"source": "a calculated one from the Materials Project", "space_group": "C2/m", "cell": {"a": 8.602, "b": 5.448, "c": 6.967, "beta": 90.17}, "sites": [["Na", "2a", 0, 0, 0], ["Na", "4i", 0.3117, 0, 0.785], ["In", "2c", 0, 0, 0.5], ["P", "4i", 0.3467, 0, 0.2763], ["O", "4i", 0.2458, 0, 0.4573], ["O", "4i", 0.2486, 0, 0.0976], ["O", "8j", 0.0452, 0.2703, 0.7227]]}}, "notes_on_the_results": {"notes": ["A learned potential took the relaxation's first steps, and DFT finished it. Its relaxation looked for no distortion of lower symmetry, except any that an order of spins or orbitals brings. A separate calculation of its harmonic phonons, in the same method, gave an imaginary mode. That may mean that the crystal would distort at 0 K. These values are for the structure as given.", "Through its 6 O, Na1 shares faces with 2 Na, edges with 4 Na and 2 In, and corners with 6 P. Through its 8 O, Na2 shares faces with 1 Na and 1 In, edges with 4 Na and 3 P, and corners with 6 Na, 2 In and 2 P. Through its 6 O, In shares faces with 2 Na, edges with 2 Na, and corners with 4 Na and 6 P. Through its 4 O, P shares edges with 3 Na, and corners with 5 Na and 3 In.", "Another structure of this formula, a measured one (COD 4030816) in space group P2_1/c, lies 1 meV per atom above the crystal, which counts as a tie, and has nearly the same volume.", "The relaxed crystal is itself among the listed phases, one from the Materials Project, and the Materials Project or the COD lists a sample in its space group.", "No moments survive from a start with parallel spins.", "The band gap is indirect, from the zone-boundary point k = (1, 0, 0) to Γ. The least direct gap lies at Γ. Here k is in the reciprocal axes of the conventional cell."]}, "run_times": {"relaxation_and_ground_state": ["r²SCAN single point, 2 runs (14 atoms): 9 s (64 k-points, spin-polarised) and 15 s (240 k-points) on 4 vCPUs (AMD EPYC).", "r²SCAN relaxation (14 atoms, 64 k-points, 5 steps): 5 s on 16 vCPUs (AMD EPYC).", "r²SCAN single point with band energies (14 atoms, 64 k-points, bands at 113 k-points): 6 s on 16 vCPUs (AMD EPYC).", "r²SCAN single point with band energies (14 atoms, 64 k-points, bands at 10 k-points): 7 s on 4 vCPUs (AMD EPYC).", "Together these used 5.0 vCPU-minutes."]}}